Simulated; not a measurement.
{"formula": "GeIrSe4", "space_group": "C2/m", "property": "relaxed structure and formation energy", "method": {"name": "r²SCAN+rVV10", "program": "dft", "known_error": "On layered crystals in our tests, it missed measured formation enthalpies by 0.08 eV per atom and volumes by 1.9% on average. Its competing phases and elements may have used any of our builds. Put on one zero, their energies agreed within 0.13 meV per atom in nine of ten, but about one magnetic run in fifty ended in another state."}, "notes": ["A learned potential took the relaxation's first steps, and DFT finished it. No distortion of lower symmetry was looked for, except any that an order of spins or orbitals brings, so the crystal may be unstable against one.", "The values with spin–orbit coupling rest on a further run, with no atom moved. All the others leave it out.", "The hull is built from a list of measured and predicted phases of these elements, in the same method. Most of those were relaxed by a learned potential and then loosely by DFT, which in a few left the potential's cell as it was.", "In our tests the cohesive energies of 22 transition metals missed by 0.4 eV per atom on average, and a compound carries its elements' errors in proportion.", "The states at the Fermi level are averaged over about 0.1 eV.", "A label such as Se1 counts that element's sites, in the structure's order.", "The formation energy is relative to diamond Ge, fcc Ir and trigonal Se.", "Our list of phases has no other structure of this formula, so none was compared."], "values": {"formation_energy_eV_per_atom": -0.306, "energy_above_hull_meV_per_atom": 70, "cohesive_energy_eV_per_atom": 4.05, "band_gap_eV": 0.0, "states_at_fermi_level_per_eV_per_atom": 0.78, "unenhanced_sommerfeld_coefficient_mJ_per_K2_per_mol_of_atoms": 1.84, "density_g_per_cm3": 7.41, "volume_Å3_per_atom": 21.7, "magnetic_order": "none", "formation_energy_with_spin_orbit_eV_per_atom": -0.31, "band_gap_with_spin_orbit_eV": 0.0, "states_at_fermi_level_with_spin_orbit_per_eV_per_atom": 0.74, "dimensions_of_bonding": 2, "is_polar": false, "nearest_neighbours_Å": {"Ir–Se": 2.46, "Ge–Se": 2.54}, "neighbours": {"Ge": "6 Se (2 at 2.54 and 4 at 2.58 Å) [GeSe₆ octahedron, angles 84 to 96°]", "Ir": "6 Se (2 at 2.46 and 4 at 2.48 Å) [IrSe₆ octahedron, angles 86 to 94°]", "Se1": "2 Ir at 2.48 Å and 1 Ge at 2.54 Å", "Se2": "1 Ir at 2.46 Å and 2 Ge at 2.58 Å"}, "shortest_distances_of_other_pairs_Å": {"Ge–Ge": 3.63, "Ir–Ir": 3.63, "Ge–Ir": 3.68}, "lowest_mixture_of_other_formulas": [{"formula": "GeIr2Se5", "space_group": "P2/m", "share_of_atoms": 0.667, "formation_energy_eV_per_atom": -0.451, "structure_is_by_analogy": true}, {"formula": "GeSe2", "space_group": "I-42d", "share_of_atoms": 0.25, "formation_energy_eV_per_atom": -0.301, "structure_is_from": "the Materials Project"}, {"formula": "Se", "share_of_atoms": 0.083}], "energy_above_that_mixture_meV_per_atom": 70}, "structure": {"cell": {"a": 11.465, "b": 3.634, "c": 6.394, "beta": 102.11}, "sites": [["Ge", "2a", 0, 0, 0], ["Ir", "2d", 0, 0.5, 0.5], ["Se", "4i", 0.119, 0, 0.3824], ["Se", "4i", 0.3743, 0, 0.137]], "relaxed_in": "r²SCAN+rVV10", "before_relaxation": {"source": "a calculated one from the Alexandria database", "space_group": "C2/m", "cell": {"a": 11.775, "b": 3.688, "c": 6.489, "beta": 100.62}, "sites": [["Ge", "2a", 0, 0, 0], ["Ir", "2d", 0, 0.5, 0.5], ["Se", "4i", 0.1153, 0, 0.3774], ["Se", "4i", 0.3773, 0, 0.1452]]}}, "notes_on_the_results": {"notes": ["Through its 6 Se, Ge shares edges with 2 Ge and 4 Ir. Through its 6 Se, Ir shares edges with 4 Ge and 2 Ir.", "The strongest bonds, judged by their lengths, form layers, and the shortest contact between those is Se–Se at 3.52 Å.", "No lower state came from starting with parallel or opposed spins."]}, "run_times": {"relaxation_and_ground_state": ["The learned potential PET-MAD, first guess at the structure, which DFT may not use (6 atoms): 13 s on 4 vCPUs (AMD EPYC).", "r²SCAN+rVV10 single point, 5 runs (6 atoms): from 9 s (270 k-points, light settings) to 13 s (72 k-points, spin-polarised) on 4 vCPUs (AMD EPYC), summing to 54 s.", "r²SCAN+rVV10 single point, 7 runs (spin-polarised, light settings): from 6 s (6 atoms, 270 k-points) to 15 s (12 atoms, 144 k-points) on 16 vCPUs (AMD EPYC), summing to 70 s.", "r²SCAN+rVV10 relaxation, 2 runs (6 atoms): 22 s (288 k-points, 10 steps) and 22 s (800 k-points, 6 steps) on 16 vCPUs (AMD EPYC).", "r²SCAN+rVV10 single point with band energies (6 atoms, 392 k-points, bands at 467 k-points): 9 s on 16 vCPUs (AMD EPYC).", "r²SCAN+rVV10 single point with density of states (6 atoms, 162 k-points, 1,296-point k-mesh for the density of states): 9 s on 16 vCPUs (AMD EPYC).", "r²SCAN+rVV10+SOC single point with density of states (6 atoms, 162 k-points, 1,296-point k-mesh for the density of states): 35 s on 16 vCPUs (AMD EPYC).", "Together these used 49 vCPU-minutes."]}}